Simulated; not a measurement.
{"formula": "CaGe2VO7", "space_group": "C2", "property": "electric field gradients and quadrupole couplings", "method": {"name": "r²SCAN+U (U = 1 eV on V)", "program": "dft", "known_error": "In our tests on 74 crystals, none a known magnet or with a U, 83 quadrupole couplings lay typically 10% from the measured ones, but small ones can be far off, and in four salts with nearly degenerate d orbitals Fe's Mössbauer splittings were mostly 1.6 to 3 times too large."}, "notes": ["The gradients are for atoms at rest. Vzz is the tensor's principal value of largest size. A coupling is the size of eQVzz/h, for the isotope's tabulated quadrupole moment Q (Stone, IAEA, INDC(NDS)-0833, 2021). A site's number counts its element's sites in the structure's order.", "The gradients are those of the magnetic state, whose order, uneven filling of the orbitals or slight distortion can give a site a gradient or an asymmetry that the structure's symmetry forbids. Where it makes a site's atoms differ, the largest is given. An NQR line leaves out the hyperfine field of that order, which would split it.", "The remaining notes are on the crystal's structure and ground state.", "r²SCAN+U can choose the wrong magnetic order, or give one to a crystal that really has none.", "A U can give moments to a compound with one d electron that really has none, as it does the metal SrVO₃, and VO₂, whose ions really pair."], "caution": "Some of these results are doubtful; see the notes after them.", "structure": {"cell": {"a": 6.785, "b": 8.43, "c": 4.732, "beta": 99.27}, "sites": [["Ca", "2a", 0, 0, 0], ["Ge", "4c", 0.2238, 0.274, 0.4265], ["V", "2a", 0, 0.5997, 0], ["O", "2b", 0, 0.1833, 0.5], ["O", "4c", 0.1105, 0.7839, 0.257], ["O", "4c", 0.177, 0.4488, 0.2334], ["O", "4c", 0.2104, 0.6221, 0.7995]], "relaxed_in": "r²SCAN+U (U = 1 eV on V)", "starting_structure": "a calculated one from the Alexandria database"}, "values": {"sites": {"Ca": {"Vzz_1e21_V_per_m2": 4.74, "asymmetry": 0.82, "isotope": "43Ca", "quadrupole_coupling_size_MHz": 4.68, "highest_NQR_line_MHz": 0.93}, "Ge": {"Vzz_1e21_V_per_m2": -7.53, "asymmetry": 0.64, "isotope": "73Ge", "quadrupole_coupling_size_MHz": 35.7, "highest_NQR_line_MHz": 5.75}, "V": {"Vzz_1e21_V_per_m2": 2.99, "asymmetry": 0.03, "Vzz_axis": "at 19° to its shortest bond (to O)", "isotope": "51V", "quadrupole_coupling_size_MHz": 3.77, "highest_NQR_line_MHz": 0.807}, "O1": {"Vzz_1e21_V_per_m2": 9.56, "asymmetry": 0.63, "isotope": "17O", "quadrupole_coupling_size_MHz": 5.92, "highest_NQR_line_MHz": 1.66}, "O2": {"Vzz_1e21_V_per_m2": 10.4, "asymmetry": 0.46, "isotope": "17O", "quadrupole_coupling_size_MHz": 6.41, "highest_NQR_line_MHz": 1.85}, "O3": {"Vzz_1e21_V_per_m2": 11.3, "asymmetry": 0.34, "isotope": "17O", "quadrupole_coupling_size_MHz": 7.01, "highest_NQR_line_MHz": 2.06}, "O4": {"Vzz_1e21_V_per_m2": 7.51, "asymmetry": 0.21, "isotope": "17O", "quadrupole_coupling_size_MHz": 4.65, "highest_NQR_line_MHz": 1.38}}}, "ground_state": {"method": "r²SCAN+U", "program": "dft", "energy_above_hull_meV_per_atom": 63, "magnetic_order": "ferromagnetic"}, "notes_on_the_results": {"notes": ["By Löwdin's projections, V's d orbitals hold 3.07 electrons, and dxy + dx²−y² − (dxz + dyz)/2 − dz² is +0.49, with z along the axis of Vzz. These counts move charge from anions to cations, so they compare only between sites with like neighbours, and to about 0.03 electron. A positive imbalance makes Vzz more positive, but uneven p orbitals, which aren't counted, often outweigh it.", "Where the asymmetry is near 1, Vzz's sign and axis say little.", "The remaining notes are on the crystal's structure and ground state.", "The electrons with a U may settle in several states, and this is the lowest that a search found in this cell."]}, "run_times": {"this_property": ["r²SCAN+U single point with electric field gradients (11 atoms, 384 k-points, spin-polarised): 45 s on 16 vCPUs (AMD EPYC).", "r²SCAN+U single point (11 atoms, 384 k-points, spin-polarised): 61 s on 16 vCPUs (AMD EPYC).", "Together these used 28 vCPU-minutes."]}}